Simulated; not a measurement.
{"formula": "BiPS4", "space_group": "P2_1/c", "property": "effective masses", "method": {"name": "r²SCAN+rVV10 without spin–orbit coupling or phonons, as the bare bands' conductivity masses, averaged over each edge's carriers at 300 K", "program": "The DFT code and BoltzTraP2 26.3.1"}, "notes": ["The layers lie in the bc plane.", "A carrier's mass is the harmonic mean over directions.", "The distance to the next band is the least at one k-point, among the states within 0.1 eV of the edge.", "Spin–orbit coupling on its heavy atoms can change the masses markedly.", "Coordinates of k are in the reciprocal axes of the conventional cell.", "The remaining notes are on the crystal's structure and ground state.", "Without spin–orbit coupling, the gap in r²SCAN+rVV10 of a compound of Pb, Bi or Po can be far wider than the real one, as it is in PbTe and Bi₂Te₃.", "With spin–orbit coupling a gap in r²SCAN+rVV10 is usually too narrow, so it needn't be nearer the real one than the gap without."], "caution": "Some of these results are doubtful; see the notes after them.", "structure": {"cell": {"a": 8.326, "b": 6.604, "c": 12.857, "beta": 122.56}, "sites": [["Bi", "4e", 0.0737, 0.1712, 0.1687], ["P", "4e", 0.2091, 0.2298, 0.4642], ["S", "4e", 0.0749, 0.7431, 0.5904], ["S", "4e", 0.2475, 0.5354, 0.8965], ["S", "4e", 0.2637, 0.0502, 0.8746], ["S", "4e", 0.3805, 0.2534, 0.1498]], "relaxed_in": "r²SCAN+rVV10", "starting_structure": "a guess, made by putting other elements into another crystal's structure, and relaxing or resizing it with learned potentials"}, "values": {"electron_mass_mₑ": 0.81, "electron_masses_by_direction_mₑ": {"at 9° from c": 0.48, "along b": 0.72, "at 9° from the normal to the bc plane": 4.7}, "electron_mass_within_layers_mₑ": 0.58, "electron_density_of_states_mass_mₑ": 1.5, "effective_density_of_conduction_states_at_300_K_per_cm3": 4.8e+19, "conduction_bottom_at": "Γ", "distance_to_the_next_conduction_band_eV": 0.03, "hole_mass_mₑ": 3.5, "hole_masses_by_direction_mₑ": {"at 12° from [10−1]": 3.3, "at 16° from [101]": 3.5, "along b": 3.9}, "hole_mass_within_layers_mₑ": 3.6, "hole_density_of_states_mass_mₑ": 5.7, "effective_density_of_valence_states_at_300_K_per_cm3": 3.4e+20, "valence_top_at": "near k = (0.34, 0, −0.04)", "distance_to_the_next_valence_band_eV": 0.0}, "ground_state": {"method": "r²SCAN+rVV10", "program": "dft", "energy_above_hull_meV_per_atom": 0, "magnetic_order": "none"}, "notes_on_the_results": {"on_the_method": {"known_error": "We have no test on bands as narrow as its holes', whose masses depend strongly on the functional, and whose real carriers often hop as small polarons."}}, "run_times": {"this_property": ["r²SCAN+rVV10 single point with band energies, 6 runs (24 atoms, 18 k-points): from 12 s (bands at 33 k-points) to 40 s (bands at 320 k-points) on 16 vCPUs (AMD EPYC), summing to 3.0 min.", "r²SCAN+rVV10 single point with band energies (24 atoms, 18 k-points, bands at 2 k-points): 18 s on 4 vCPUs (AMD EPYC).", "BoltzTraP2, band interpolation and Boltzmann transport (24 atoms, 13 bands, 592 irreducible k-points): 18 s on 4 vCPUs (AMD EPYC).", "Together these used 51 vCPU-minutes."]}}